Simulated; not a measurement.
{"formula": "SnSe", "space_group": "Fm-3m", "property": "lattice thermal conductivity", "of": {"temperature_K": 300}, "method": {"name": "the phonons' Boltzmann equation by relaxation times, with three-phonon and isotope scattering but none by electrons, and wave-like tunnelling between branches, on forces from r²SCAN+rVV10", "program": "The DFT code and phono3py 4.13, with our own scripts for the force constants", "known_error": "In our tests near 300 K, some in PBEsol, crystals that were too anharmonic for this method or had imaginary modes came out at 0.3 to 4 times the measured value."}, "notes": ["The supercells' electrons are smeared by 0.2 eV, which weakens any anomaly that comes from the Fermi surface.", "The values leave out spin–orbit coupling.", "The remaining notes are on the crystal's structure and ground state.", "A real form can lie above another if it is made at high pressure or temperature. DFT can also misrank two forms, as r²SCAN puts rutile above anatase, and hcp Co above bcc.", "The ground state's two gaps alone don't show whether spin–orbit coupling has inverted the bands."], "caution": "Some of these results are doubtful; see the notes after them.", "structure": {"cell": {"a": 5.982}, "sites": [["Sn", "4a", 0, 0, 0], ["Se", "4b", 0.5, 0.5, 0.5]], "relaxed_in": "r²SCAN+rVV10", "starting_structure": "a calculated one from the Materials Project"}, "values": {"conductivity_W_per_m_K": null}, "ground_state": {"method": "r²SCAN+rVV10", "program": "dft", "energy_above_hull_meV_per_atom": 40, "magnetic_order": "none"}, "notes_on_the_results": {"notes": ["The conductivity isn't settled, since the fitted force constants give imaginary phonons, among them one of 6i cm⁻¹ at Γ, with 60% of its kinetic energy on Se and 40% on Sn, which may be the fit's error or a real instability.", "With the imaginary modes simply left out, phono3py gives 1.6 W/(m K) at 300 K, as a mean over directions. That is by relaxation times and tunnelling, and without four-phonon scattering. It may be far off, and counts as no value. In our test in DFT, five real crystals with modes of up to 110i cm⁻¹ came out at 0.3 to 1.9 times their measured conductivities.", "In r²SCAN+rVV10 the crystal has no gap, or one of under 0.1 eV. Heat that electrons carry, which is most of a good metal's, is left out, and so is their scattering of phonons. In our test, InAs, InSb and black phosphorus, whose calculated gaps are under 0.1 eV, came within 13% of their measured conductivities. Cu, TiC and θ-TaN came within 15% of the lattice's part in published calculations that have that scattering, but W was 4 times as high. Al was about 2 to 3.5 times as high as published even without it. TiN, HfN, TaC and NbC, which were checked for their high values, were 4 to 9 times as high as published lattice parts.", "Its harmonic spectrum, by frozen waves, leaves it unsettled whether any mode is imaginary. The lowest came out at 35i cm⁻¹ at Γ. This metal's bands cross so steeply that the k-mesh of its ground state shows a gap. In our test on such a metal, KMo₃Se₃, a strongly imaginary mode vanished with three times the k-points along its chains.", "The remaining notes are on the crystal's structure and ground state.", "The crystal lies 40 meV per atom above another structure of this formula, one from the Materials Project in space group Pnma.", "The ground state's bands, in r²SCAN+rVV10, touch or overlap only slightly, and that functional can close a real gap."]}, "run_times": {"this_property": ["Drawing of randomly displaced supercells: 1 s on 4 vCPUs (AMD EPYC).", "r²SCAN+rVV10 single point, 76 runs: from 10 s (18 atoms, 36 k-points) to 50 s (30 atoms, 3×3×3 k-mesh) on 16 vCPUs, summing to 26 min.", "phono3py, harmonic phonons, after a fit of force constants to given forces (2 atoms, 9,261 q-points): 3 s on 16 vCPUs (AMD EPYC).", "phono3py, phonon Boltzmann transport by relaxation times with three-phonon scattering, after a fit of force constants to given forces (2 atoms, 9,261 q-points): 56 s on 16 vCPUs (Intel Xeon).", "Together these used 7.3 vCPU-hours."]}}